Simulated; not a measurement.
{"title": "K dissolved in ZrB₂", "series": ["Guests in ZrB₂, on the Zr site", "K in conducting borides, oxides and phosphides, on a metal's site"], "method": "Plane-wave PAW DFT in our DFT code, in a neutral periodic cell of the ideal crystal, of fixed size, at 0 K, with no zero-point energy or spin–orbit coupling. The learned potential PET-OMat-S 1.0 proposed starting structures, and gives none of the values. r²SCAN relaxed them with quicker settings: a 2×2×2 k-mesh, a smearing of 0.2 eV, coarser grids, larger cores for a host's late metals, and plane waves that fade out around 390 eV. r²SCAN's energies are single points at those structures, on a 5×5×5 mesh (interpolated from a coarser one) with that cutoff at 390 eV and a search for lower electronic and magnetic states, and are extrapolated from a smearing of 0.1 eV to none. PBEsol, RPBE and optB86b-vdW gave single points on the coarse mesh, with spin only where r²SCAN has moments and with those structures stretched to each one's own lattice, and take r²SCAN's correction for the mesh.", "definitions": "A solution energy is that of putting one guest atom in the crystal, and is positive where that costs energy. The guest comes from body-centred cubic K. A removed host atom goes to a reservoir at either of two limits. Each is where the host meets that pure element (hexagonal close-packed Zr; α-rhombohedral B) or, if that comes first, where the other element's vacancies cost nothing. Each method has its own limits, which are named as in r²SCAN. These are outer bounds, which ignore antisites, the host's other compounds and any that the guest would form. A relaxation volume is by how much the defect would swell the crystal at a fixed shape (which the bulk modulus also assumes), from the cell's pressure. The strain energy is roughly what that swelling would take off the solution energy, and hasn't been taken off. A route's highest saddle includes the making of any vacancy, and so is its activation energy in equilibrium, along its easiest direction. Routes and sites that aren't listed aren't compared, and may be lower.", "known_errors": "These solution energies haven't been checked against measurements. In compounds, activation energies were on average 51% off the measured ones, and 9 of 10 were too high. That misses our mark for the values. In tests, a final mesh 1.6 times as dense moved 9 solution energies by 0.03 eV on average (0.9% of their size, and 0.06 eV at most). Cells of twice the size moved 15 solution energies by 0.05 eV on average (1.4% of their size, and 0.19 eV at most). VASP in our DFT code's place moved 9 solution energies by 0.01 eV on average (0.3% of their size, and 0.03 eV at most).", "doubts": ["Some of these results are doubtful; see the notes after them."], "host": {"name": "ZrB₂", "structure": "AlB₂ type", "space_group": "P6/mmm (191)", "r²SCAN lattice constants, Å": [3.168, 3.168, 3.551], "r²SCAN bulk modulus, GPa": 243, "supercell": "192 sites, at least 12.67 Å from their images", "formation energy, eV per atom": {"r²SCAN": -1.07, "PBEsol": -1.08, "RPBE": -1.0, "optB86b-vdW": -1.05}, "r²SCAN mean Bader charges, e": {"Zr": 1.65, "B": -0.83}, "r²SCAN chemical potentials, in eV from the pure elements'": {"Zr-rich": {"Zr": 0.0, "B": -1.6}, "B-rich": {"Zr": -3.2, "B": 0.0}}}, "sites": {"on the Zr site": {"solution energy, eV": {"against pure Zr": {"r²SCAN": 7.23, "PBEsol": 7.38, "RPBE": 7.44, "optB86b-vdW": 7.01}, "Zr-rich": {"r²SCAN": 7.23, "PBEsol": 7.38, "RPBE": 7.44, "optB86b-vdW": 7.01}, "B-rich": {"r²SCAN": 4.03, "PBEsol": 4.14, "RPBE": 4.45, "optB86b-vdW": 3.85}}, "agreement": "r²SCAN, PBEsol, RPBE and optB86b-vdW put its value against pure Zr from 7.01 to 7.44 eV, a spread of 6% of r²SCAN's value.", "in r²SCAN": {"guest's nearest atoms' distances, Å": {"B": [2.6, 2.6, 2.6, 2.6, 2.6, 2.6, 2.6, 2.6, 2.6, 2.6, 2.6, 2.6], "Zr": [3.16, 3.16, 3.16, 3.16, 3.16, 3.16]}, "guest's Bader charge, e": 0.51, "guest's Bader volume, Å³": 11.8, "guest's moment, μB": 0.0, "relaxation volume, Å³": 6.9, "those distances in the perfect crystal, Å": {"B": [2.55, 2.55, 2.55, 2.55, 2.55, 2.55, 2.55, 2.55, 2.55, 2.55, 2.55, 2.55], "Zr": [3.17, 3.17, 3.17, 3.17, 3.17, 3.17]}, "guest's distance from the site, Å": 0.0, "largest move of a host atom, Å": 0.06, "strain energy of the fixed cell, eV": 0.02, "atoms around the guest (x y z from it, Å)": "B -1.60 -0.92 1.83; B 0.00 -1.85 1.83; B 0.00 -1.85 -1.83; B 0.00 1.85 1.83; B -1.60 0.92 1.83; B 1.60 0.92 1.83; B 1.60 -0.92 1.83; B 1.60 0.92 -1.83; B 0.00 1.85 -1.83; B -1.60 -0.92 -1.83; B 1.60 -0.92 -1.83; B -1.60 0.92 -1.83; Zr -1.58 -2.74 0.00; Zr -3.16 0.00 0.00; Zr -1.58 2.74 0.00; Zr 1.58 -2.74 0.00; Zr 1.58 2.74 0.00; Zr 3.16 0.00 0.00"}}}, "compared": {"Zr-rich": {"each route's highest saddle over the guest on its lowest site, eV": {"by Zr vacancies": {"r²SCAN": 10.54, "PBEsol": 11.09, "RPBE": 10.19, "optB86b-vdW": 10.66}}}, "B-rich": {"each route's highest saddle over the guest on its lowest site, eV": {"by Zr vacancies": {"r²SCAN": 7.34, "PBEsol": 7.85, "RPBE": 7.2, "optB86b-vdW": 7.5}}}}, "notes_on_the_results": {"doubts": ["In r²SCAN the guest and a vacancy on the Zr sites still repel by 0.52 eV when 5.49 Å apart. If that comes from the cell's size, that site's solution, binding and activation energies are off by up to as much.", "The route by Zr vacancies has doubts, which its own record lists."]}, "run_times": ["r²SCAN relaxation of the perfect supercell, in our DFT code (192 atoms): 78 s on 16 vCPUs (AMD EPYC).", "r²SCAN single points at the full cutoff, on the fine mesh with a search for lower electronic states, and on the coarse mesh, in our DFT code (192 atoms): 706 s on 16 vCPUs (Intel Xeon).", "single points in PBEsol, RPBE, optB86b-vdW, in our DFT code (192 atoms): 275 s on 8 vCPUs (AMD EPYC).", "relaxations of a reference crystal or molecule in each functional, in our DFT code, 8 runs (2 to 36 atoms): 6 to 49 s each on 8 vCPUs (AMD EPYC).", "a search for single sites' forms with the learned potential PET-OMat-S 1.0, which only proposes structures (192 atoms): 103 s on 4 vCPUs (Intel Xeon).", "r²SCAN relaxations of one site, in our DFT code (192 atoms): 106 s on 8 vCPUs (AMD EPYC 9755).", "r²SCAN single points at the full cutoff, on the fine mesh with a search for lower electronic states, and on the coarse mesh, in our DFT code (192 atoms): 31 s on one H100.", "single points in PBEsol, RPBE, optB86b-vdW, in our DFT code (192 atoms): 10 s on one H100."]}